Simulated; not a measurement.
{"formula": "C8H20Cu3N2O14P4", "space_group": "P-1", "property": "electric field gradients and quadrupole couplings", "method": {"name": "r²SCAN+rVV10", "program": "dft", "known_error": "In our tests on 74 crystals, none a known magnet or with a U, 83 quadrupole couplings lay typically 10% from the measured ones, but small ones can be far off, and in four salts with nearly degenerate d orbitals Fe's Mössbauer splittings were mostly 1.6 to 3 times too large."}, "notes": ["The gradients are for atoms at rest. Vzz is the tensor's principal value of largest size. A coupling is the size of eQVzz/h, for the isotope's tabulated quadrupole moment Q (Stone, IAEA, INDC(NDS)-0833, 2021). A site's number counts its element's sites in the structure's order.", "The gradients are those of the magnetic state, whose order, uneven filling of the orbitals or slight distortion can give a site a gradient or an asymmetry that the structure's symmetry forbids. Where it makes a site's atoms differ, the largest is given. An NQR line leaves out the hyperfine field of that order, which would split it.", "Our tests had no ²H, and no ¹⁴N in a molecule. Where water or a CH₃, NH₃ or NH₄ group turns, a measured coupling is an average, and can be far smaller.", "The remaining notes are on the crystal's structure and ground state.", "r²SCAN binds monovalent Cu in oxides too weakly against divalent Cu and the metal, by about 0.1 eV for each Cu atom in our test against measurement. So it makes Cu₂O unstable against CuO and Cu, though the real one is stable.", "Without a U, the gap in r²SCAN+rVV10 of a compound with moments on an open d shell can be several times too narrow.", "r²SCAN+rVV10 can choose the wrong magnetic order, or give one to a crystal that really has none."], "caution": "Some of these results are doubtful; see the notes after them.", "values": {"sites": {"N": {"Vzz_1e21_V_per_m2": -3.0, "asymmetry": 0.88, "isotope": "14N", "quadrupole_coupling_size_MHz": 1.48, "highest_NQR_line_MHz": 1.44}, "H1": {"Vzz_1e21_V_per_m2": 2.72, "asymmetry": 0.06, "isotope": "2H", "quadrupole_coupling_size_MHz": 0.188, "highest_NQR_line_MHz": 0.144}, "H2": {"Vzz_1e21_V_per_m2": 3.09, "asymmetry": 0.18, "isotope": "2H", "quadrupole_coupling_size_MHz": 0.214, "highest_NQR_line_MHz": 0.17}, "H3": {"Vzz_1e21_V_per_m2": 2.1, "asymmetry": 0.03, "isotope": "2H", "quadrupole_coupling_size_MHz": 0.145, "highest_NQR_line_MHz": 0.11}, "H4": {"Vzz_1e21_V_per_m2": 2.33, "asymmetry": 0.04, "isotope": "2H", "quadrupole_coupling_size_MHz": 0.161, "highest_NQR_line_MHz": 0.122}, "H5": {"Vzz_1e21_V_per_m2": 2.67, "asymmetry": 0.06, "isotope": "2H", "quadrupole_coupling_size_MHz": 0.184, "highest_NQR_line_MHz": 0.141}, "H6": {"Vzz_1e21_V_per_m2": 2.64, "asymmetry": 0.06, "isotope": "2H", "quadrupole_coupling_size_MHz": 0.183, "highest_NQR_line_MHz": 0.14}, "H7": {"Vzz_1e21_V_per_m2": 2.64, "asymmetry": 0.04, "isotope": "2H", "quadrupole_coupling_size_MHz": 0.182, "highest_NQR_line_MHz": 0.139}, "H8": {"Vzz_1e21_V_per_m2": 2.81, "asymmetry": 0.02, "isotope": "2H", "quadrupole_coupling_size_MHz": 0.194, "highest_NQR_line_MHz": 0.146}, "H9": {"Vzz_1e21_V_per_m2": 2.72, "asymmetry": 0.05, "isotope": "2H", "quadrupole_coupling_size_MHz": 0.188, "highest_NQR_line_MHz": 0.143}, "H10": {"Vzz_1e21_V_per_m2": 2.81, "asymmetry": 0.03, "isotope": "2H", "quadrupole_coupling_size_MHz": 0.194, "highest_NQR_line_MHz": 0.147}, "Cu1": {"Vzz_1e21_V_per_m2": -6.63, "asymmetry": 0.05, "Vzz_axis": "at 86° to its shortest bond (to O)", "isotope": "63Cu", "quadrupole_coupling_size_MHz": 35.3, "highest_NQR_line_MHz": 17.6}, "Cu2": {"Vzz_1e21_V_per_m2": -11.4, "asymmetry": 0.04, "Vzz_axis": "at 83° to its shortest bond (to O)", "isotope": "63Cu", "quadrupole_coupling_size_MHz": 60.6, "highest_NQR_line_MHz": 30.3}, "C1": {"Vzz_1e21_V_per_m2": 3.56, "asymmetry": 0.18}, "C2": {"Vzz_1e21_V_per_m2": 3.45, "asymmetry": 0.27}, "C3": {"Vzz_1e21_V_per_m2": 3.7, "asymmetry": 0.43}, "C4": {"Vzz_1e21_V_per_m2": 0.92, "asymmetry": 0.11}, "P1": {"Vzz_1e21_V_per_m2": 1.13, "asymmetry": 0.69}, "P2": {"Vzz_1e21_V_per_m2": 1.4, "asymmetry": 0.5}, "O1": {"Vzz_1e21_V_per_m2": 8.05, "asymmetry": 0.81, "isotope": "17O", "quadrupole_coupling_size_MHz": 4.98, "highest_NQR_line_MHz": 1.36}, "O2": {"Vzz_1e21_V_per_m2": 8.22, "asymmetry": 0.62, "isotope": "17O", "quadrupole_coupling_size_MHz": 5.09, "highest_NQR_line_MHz": 1.43}, "O3": {"Vzz_1e21_V_per_m2": 8.22, "asymmetry": 0.83, "isotope": "17O", "quadrupole_coupling_size_MHz": 5.09, "highest_NQR_line_MHz": 1.38}, "O4": {"Vzz_1e21_V_per_m2": 7.64, "asymmetry": 0.91, "isotope": "17O", "quadrupole_coupling_size_MHz": 4.73, "highest_NQR_line_MHz": 1.27}, "O5": {"Vzz_1e21_V_per_m2": 8.48, "asymmetry": 0.39, "isotope": "17O", "quadrupole_coupling_size_MHz": 5.25, "highest_NQR_line_MHz": 1.53}, "O6": {"Vzz_1e21_V_per_m2": 16.2, "asymmetry": 0.9, "isotope": "17O", "quadrupole_coupling_size_MHz": 10.0, "highest_NQR_line_MHz": 2.69}, "O7": {"Vzz_1e21_V_per_m2": 8.84, "asymmetry": 0.57, "isotope": "17O", "quadrupole_coupling_size_MHz": 5.47, "highest_NQR_line_MHz": 1.55}}}, "structure": {"cell": {"a": 6.958, "b": 8.062, "c": 9.111, "alpha": 112.83, "beta": 90.88, "gamma": 93.3}, "sites": [["N", "2i", 0.3491, 0.6151, 0.0722], ["H", "2i", 0.1697, 0.4236, 0.8889], ["H", "2i", 0.1924, 0.4357, 0.582], ["H", "2i", 0.2707, 0.7258, 0.0811], ["H", "2i", 0.2958, 0.572, 0.159], ["H", "2i", 0.3568, 0.5359, 0.8253], ["H", "2i", 0.4006, 0.2495, 0.965], ["H", "2i", 0.4333, 0.2219, 0.7636], ["H", "2i", 0.4808, 0.1776, 0.2142], ["H", "2i", 0.4662, 0.839, 0.6016], ["H", "2i", 0.5217, 0.3772, 0.3895], ["Cu", "1a", 0, 0, 0], ["Cu", "2i", 0.1467, 0.7667, 0.5001], ["C", "2i", 0.2473, 0.2333, 0.3789], ["C", "2i", 0.321, 0.4727, 0.9087], ["C", "2i", 0.4448, 0.3178, 0.8871], ["C", "2i", 0.4593, 0.2385, 0.3422], ["P", "2i", 0.1037, 0.3521, 0.2843], ["P", "2i", 0.1422, 1, 0.3042], ["O", "2i", 0.0719, 0.9893, 0.6626], ["O", "2i", 0.1011, 0.2495, 0.1041], ["O", "2i", 0.0964, 0.6405, 0.6443], ["O", "2i", 0.1739, 0.9221, 0.1228], ["O", "2i", 0.2018, 0.5413, 0.3257], ["O", "2i", 0.221, 0.3079, 0.5477], ["O", "2i", 0.2544, 0.8928, 0.3776]], "relaxed_in": "r²SCAN+rVV10", "starting_structure": "a measured one from the Crystallography Open Database"}, "ground_state": {"method": "r²SCAN+rVV10", "program": "dft", "energy_above_hull_meV_per_atom": 164, "magnetic_order": "ferrimagnetic", "kind_of_order_is_decided_in_this_method": false}, "notes_on_the_results": {"notes": ["By Löwdin's projections, Cu1's d orbitals hold 9.27 electrons, and dxy + dx²−y² − (dxz + dyz)/2 − dz² is −0.60, with z along the axis of Vzz; Cu2's d orbitals hold 9.26 electrons, and dxy + dx²−y² − (dxz + dyz)/2 − dz² is −0.63, with z along the axis of Vzz. These counts move charge from anions to cations, so they compare only between sites with like neighbours, and to about 0.03 electron. A positive imbalance makes Vzz more positive, but uneven p orbitals, which aren't counted, often outweigh it.", "Where the asymmetry is near 1, Vzz's sign and axis say little.", "The remaining notes are on the crystal's structure and ground state.", "The magnetic order is undecided, since the lowest states are too close to rank with confidence."]}, "run_times": {"this_property": ["r²SCAN+rVV10 single point with electric field gradients (51 atoms, 96 k-points, spin-polarised): 98 s on 16 vCPUs (AMD EPYC).", "r²SCAN+rVV10 single point (51 atoms, 96 k-points, spin-polarised): 1.7 min on 16 vCPUs (AMD EPYC).", "Together these used 53 vCPU-minutes."]}}